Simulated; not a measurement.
{"what": "The least recoil energy that knocks Si off a surface, as in sputtering and in the ion step of plasma atomic layer etching", "surface": "bare Si₀.₅Ge₀.₅(100), with buckled dimers (p(2×2))", "kick": "It's given to the Si atom, along the outward normal.", "series": "Other records change the material, its ending, the modifier, its coverage, the kicked atoms or the angle.", "method": "Born–Oppenheimer molecular dynamics in plane-wave PAW DFT, with r²SCAN in VASP, a cutoff of 400 eV and no dipole correction. It has a shifted 2×2 mesh, Gaussian smearing of 0.08 eV, whose free energy it follows, and the PAW files Ge, H and Si.", "search": "The kicked atoms are given one common velocity, and the rest start still, at 0 K. Velocity Verlet moves them on VASP's forces, with no thermostat and a time step that keeps each move under about 0.1 Å. As bonds stretch, the electrons are solved again from spin-polarised starts, and a lower state is taken. A trial near the threshold then goes back to about where that state became the lower. The energy that it still gains is added to the outward motion of the kicked atoms and their ligands. A trial ends once the leading atom has turned back, or has come clear, with whatever it carries, by 2.5 Å more than the covalent radii's sum and at least 4 Å, or by 0.8 Å less once it's over the whole slab and pulled by under 0.2 eV/Å. One that does neither in 1.6 ps or 700 steps, or that nears the slab's next image, counts as not leaving. One that is clear counts as leaving if it has energy to spare. That is its kinetic energy along the normal, less the binding that remains and the numerical drift of the total energy, of which a hot molecule, or one with atoms that weren't kicked, is charged only its rise's share. The binding comes from the slab and the fragment calculated apart, each neutral and as it stands. Kicks are tried until one that takes it off and one that doesn't lie within 6%. That assumes that a stronger kick never does less, which can fail where the atom runs into others or can take them with it. Where that seemed likely, a weaker kick was tried too.", "limits": "This is one site and one direction, and counts only the first flight. What leaves is taken to be neutral, and the electrons stay in their lowest state that was found. Their total spin is free to change, which a real flight may be too quick for, and would then cost more. There are no vibrations, which would spread the threshold, and no spin–orbit coupling, which would lower it for a heavy open-shell atom. It isn't the ion energy at which sputtering begins, since an ion passes on only part of its energy, and that has to be turned outwards.", "check_against_measurements": "Three thresholds in r²SCAN were checked against electron-beam damage. A threshold's largest part is the energy to free an atom, which was checked by 24 elements' cohesive energies, without zero-point or spin–orbit terms. In r²SCAN those are a mean of 0.36 eV (6%) off, and the differences between elements 0.51 eV (25%), of which 94% have the right sign. The three thresholds meet the marks that were set beforehand, and those differences miss theirs, of 20%. Neither check has a surface of this sort, so it's unchecked.", "slab": "Ge₂₈H₁₆Si₂₈, over 122 Å². The slab was cut from the bulk crystal, with 7 atomic layers and an H-capped back. The lowest 2 layers and their H are held. The alloy is one random arrangement, with each layer half Ge and every dimer Si–Ge, whereas Ge gathers at a real face. Its lattice is r²SCAN+rVV10's, from our DFT code. Its free atoms were relaxed in r²SCAN in VASP, to a largest force of 0.04 eV/Å.", "threshold_in_r²SCAN": {"eV": 9.43, "between_eV": [9.181, 9.686], "found": "as the middle of those two kicks, to within 2.7%", "the_Si_leaves_just_above_it_as": "Si", "ratio_to_the_frozen_removal_energy": 1.27}, "the_kicked_atoms": {"about": "In r²SCAN, before the kick. Bonds are judged by distance, up to 1.25 times the covalent radii's sum, but none is counted between a compound's cations, and only one for an H on a non-metal. Bader's charges scatter by about 0.1 e between like atoms, and divide a bond between the host's own atoms unreliably.", "kicked_mass_Da": 28.1, "depth_of_the_Si_under_the_highest_atom_Å": 1.55, "bonds_to_the_rest_Å": {"Si–Ge": [2.42, 2.44, 2.47], "Si–Si": [2.32]}, "in_the_way": "Going straight, a kicked Si would pass 1.96 Å from Ge 49. They're 2.47 Å apart at rest, and their covalent radii sum to 2.31. So it probably has to squeeze past, and the threshold may not be a measure of its bonds alone.", "Bader_charges_e": {"the_kicked_Si": 0.24, "mean_of_the_atoms_that_hold_it": {"Ge": -0.14, "Si": -0.15}}, "the_slab's_gap_on_these_k_points_eV": 0.58}, "frozen_removal_energy": {"about": "The energy to take the kicked atoms far away with every atom frozen, theirs and the slab's, as single points on the r²SCAN structure. The slab and the free atoms are each neutral, and each the lowest that a few starting spins led to. The other methods start from r²SCAN's electronic states, and only rVV10 has long-range dispersion. Nothing relaxes, so it's more than a desorption energy.", "eV": {"r²SCAN": 7.43, "r²SCAN+rVV10": 7.58, "PBEsol": 7.53, "RPBE": 6.53, "HSE06": 7.6}, "the_methods": "agree that it costs energy", "spread_eV": 1.07, "spread_%_of_r²SCAN's": 14.4, "moments_in_r²SCAN_μB": {"free Si": 2, "the slab that is left": 0.99}, "note": "A level of the slab's is partly filled, by the smearing or at only some k-points, so its moment isn't an isolated vacancy's."}, "trials_in_r²SCAN": [{"kick_eV": 9.181, "outcome": "the Si turned back", "after_fs": 187, "steps_calculated": 78, "highest_rise_Å": 4.93, "gained_by_changes_of_spin_state_eV": 0.01, "drift_of_the_total_energy_%_of_the_kick": -0.1}, {"kick_eV": 9.686, "outcome": "Si leaves", "after_fs": 137, "steps_calculated": 70, "highest_rise_Å": 5.47, "kinetic_energy_along_the_normal_eV": 0.5, "binding_that_remains_eV": 0.13, "spare_eV": 0.38, "gained_by_changes_of_spin_state_eV": 0.01, "drift_of_the_total_energy_%_of_the_kick": -0.2}, {"kick_eV": 10.7, "outcome": "Si leaves", "after_fs": 103, "steps_calculated": 66, "highest_rise_Å": 5.37, "kinetic_energy_along_the_normal_eV": 1.67, "binding_that_remains_eV": 0.11, "spare_eV": 1.63, "gained_by_changes_of_spin_state_eV": 0.01, "drift_of_the_total_energy_%_of_the_kick": -0.6}], "the_slowest_flight_that_left": {"about": "In r²SCAN, after the kick of 9.686 eV. The rise, the kinetic energy and the pull are along the normal, for the centre of mass of the kicked atoms with any ligands that hung on them, less any that have broken away. Their moment is that within the PAW spheres, which hold only part of it.", "columns": ["fs", "rise_Å", "kinetic_energy_eV", "the_cell's_potential_energy_eV", "pull_back_eV_per_Å", "moment_μB"], "rows": [[6.72, 0.54, 8.65, 1.02, 3.38, 0.0], [14.07, 1.07, 6.71, 2.65, 3.37, 0.0], [20.79, 1.5, 5.53, 3.2, 2.12, 0.0], [29.3, 2.01, 4.8, 3.52, 1.06, 0.03], [38.2, 2.5, 4.13, 4.2, 1.73, 0.02], [49.73, 3.07, 3.0, 5.39, 1.97, 0.2], [61.34, 3.56, 2.12, 6.21, 1.63, 0.33], [75.01, 4.03, 1.43, 6.85, 1.26, 0.42], [94.04, 4.56, 0.9, 7.48, 0.77, 0.51], [116.33, 5.06, 0.61, 7.94, 0.39, 0.55]], "hardest_pull_eV_per_Å": 3.8, "at_a_rise_of_Å": 0.8, "as_Si_comes_clear": {"angle_from_the_normal_deg": 42, "kinetic_energy_of_its_sideways_motion_eV": 0.4, "kinetic_energy_of_the_slab_eV": 0.63, "largest_move_of_an_atom_of_the_slab_Å": 1.02}}, "least_energy_of_a_particle_that_could_give_the_kick": {"about": "By the kinematics of one elastic head-on collision, from the r²SCAN threshold. They hold only for one direct hit from behind the atom, as by an electron that has crossed a thin foil, and aren't thresholds for a plasma's ions.", "an_ion_eV": {"He": 21.6, "Ne": 9.69, "Ar": 9.73, "Kr": 12.5, "Xe": 16.2}, "an_electron_keV": 109.0}, "tests_of_the_method": {"The frozen removal energy in r²SCAN on a Γ-centred 3×3 mesh": {"eV": 7.45, "difference_eV": 0.02, "difference_%": 0.3}}, "structure": {"about": "In Å, with atoms counted from 0.", "cell": [[11.067, 0.0, 0.0], [0.0, 11.067, 0.0], [0.0, 0.0, 23.5]], "symbols": ["Si", "Si", "Ge", "Si", "Ge", "Si", "Ge", "Ge", "Ge", "Si", "Ge", "Si", "Si", "Si", "Ge", "Ge", "Si", "Ge", "Ge", "Si", "Ge", "Si", "Si", "Ge", "Si", "Ge", "Si", "Ge", "Si", "Ge", "Ge", "Si", "Ge", "Si", "Si", "Ge", "Si", "Ge", "Ge", "Si", "Ge", "Si", "Si", "Ge", "Ge", "Ge", "Si", "Si", "Si", "Ge", "Si", "Ge", "Si", "Ge", "Si", "Ge", "H", "H", "H", "H", "H", "H", "H", "H", "H", "H", "H", "H", "H", "H", "H", "H"], "positions": [[8.3, 5.533, 2.959], [0.0, 8.3, 2.959], [8.3, 0.0, 2.959], [0.0, 2.767, 2.959], [2.767, 5.533, 2.959], [5.533, 8.3, 2.959], [2.767, 0.0, 2.959], [5.533, 2.767, 2.959], [9.683, 4.15, 4.343], [1.383, 6.917, 4.343], [9.683, 9.683, 4.343], [1.383, 1.383, 4.343], [4.15, 4.15, 4.343], [6.917, 6.917, 4.343], [4.15, 9.683, 4.343], [6.917, 1.383, 4.343], [0.046, 5.525, 5.701], [2.772, 8.252, 5.74], [0.008, 0.031, 5.764], [2.709, 2.831, 5.668], [5.546, 5.516, 5.723], [8.239, 8.325, 5.682], [5.539, 11.062, 5.717], [8.35, 2.715, 5.787], [1.349, 4.144, 7.134], [4.185, 6.901, 7.229], [1.42, 9.68, 7.05], [4.092, 1.407, 6.981], [6.957, 4.139, 7.059], [9.64, 6.915, 6.971], [6.889, 9.685, 7.175], [9.735, 1.38, 7.242], [2.728, 5.491, 8.624], [5.54, 8.308, 8.645], [2.763, 11.052, 8.359], [5.539, 2.772, 8.406], [8.274, 5.542, 8.354], [11.055, 8.318, 8.389], [8.348, 11.049, 8.654], [0.043, 2.764, 8.575], [4.063, 3.987, 10.046], [7.016, 6.879, 9.853], [4.064, 9.745, 9.845], [6.992, 1.523, 10.035], [9.617, 4.204, 9.869], [1.455, 7.081, 10.019], [9.643, 9.507, 9.99], [1.479, 1.324, 9.836], [6.188, 4.841, 10.642], [8.656, 7.818, 11.494], [4.861, 0.705, 10.642], [7.906, 3.323, 11.544], [10.392, 6.308, 10.661], [2.402, 8.883, 11.497], [0.643, 10.357, 10.606], [3.112, 2.185, 11.531], [7.483, 4.721, 2.046], [9.133, 6.326, 2.044], [0.831, 9.102, 2.049], [10.237, 7.505, 2.044], [7.467, 10.225, 2.018], [9.121, 0.841, 2.006], [10.257, 1.954, 2.036], [0.807, 3.582, 2.037], [3.584, 6.371, 2.0], [1.93, 4.685, 2.029], [6.342, 9.119, 2.042], [4.724, 7.488, 2.036], [1.928, 10.234, 2.017], [3.598, 0.842, 2.015], [6.372, 3.599, 2.017], [4.704, 1.916, 2.021]], "held_atoms": [0, 1, 2, 3, 4, 5, 6, 7, 8, 9, 10, 11, 12, 13, 14, 15, 56, 57, 58, 59, 60, 61, 62, 63, 64, 65, 66, 67, 68, 69, 70, 71], "kicked_atoms": [46], "direction_of_the_kick": [0, 0, 1], "moves_of_over_0.2_Å_by_the_end_of_the_trial_at_9.686_eV": {"Ge 29": [0.11, 0.2, 0.22], "Si 34": [-0.15, 0.02, 0.15], "Ge 37": [-0.15, 0.38, 0.45], "Ge 38": [0.19, -0.1, 0.13], "Si 39": [0.04, -0.16, 0.13], "Si 46": [1.12, 1.96, 5.47], "Si 47": [-0.33, -0.37, 0.28], "Ge 49": [-0.14, -0.67, 0.44], "Si 54": [-0.77, -0.01, 0.68]}}, "run_times": ["r²SCAN relaxation in VASP (72 atoms): 270 s on 32 vCPUs (AMD EPYC).", "single point in VASP (r²SCAN), 6 runs (71 to 72 atoms): 48 to 670 s each on 32 vCPUs (AMD EPYC, Intel Xeon).", "single points of a free atom or molecule in VASP, in several spin states (r²SCAN) (1 atoms): 33 s on 16 vCPUs (AMD EPYC).", "a leg of a r²SCAN trajectory in VASP, 6 runs (72 atoms): 2,500 to 4,598 s each on 32 vCPUs (AMD EPYC, Intel Xeon).", "single points in VASP (r²SCAN, r²SCAN+rVV10, PBEsol, RPBE), 2 runs (71 to 72 atoms): 174 to 287 s each on 32 vCPUs (AMD EPYC).", "single points of a free atom or molecule in VASP, in several spin states (r²SCAN, r²SCAN+rVV10, PBEsol, RPBE) (1 atoms): 51 s on 16 vCPUs (AMD EPYC).", "r²SCAN single point in VASP, with Bader's charges by critic2 (72 atoms): 80 s on 32 vCPUs (AMD EPYC).", "single points in VASP (r²SCAN, HSE06), 2 runs (71 to 72 atoms): 819 to 1,333 s each on 32 vCPUs (AMD EPYC).", "single points of a free atom or molecule in VASP, in several spin states (r²SCAN, HSE06) (1 atoms): 46 s on 16 vCPUs (AMD EPYC)."]}